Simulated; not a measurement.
{"formula": "BaTm2O4", "space_group": "Pnma", "property": "vacancy", "of": {"defect": "Tm vacancy", "site": ["Tm", "4c", 0.0725, 0.25, 0.3894], "charge": 0}, "method": {"name": "r²SCAN supercell, relaxed in a fixed cell", "program": "our DFT code", "known_error": "In 25 pure metals the vacancy's energy was 0.3 eV from the measured one on average and up to 1.1 eV off, and five vacancies other than O's in compounds with a gap were 0.2 to 1.1 eV too low; no alloy or metallic compound was checked, and of magnetic compounds only two oxides, whose O vacancies were 0.3 and 0.9 eV too high."}, "notes": ["It is in a supercell of 84 atoms that repeats every 10.2 Å.", "The 4f electrons of Tm are held in the core, so a vacancy's electrons or holes can't change their number here. If they do in the real crystal, the vacancy takes less energy.", "In the compound the chemical potential of Tm is at most its element's, and wherever it is lower, the vacancy costs less by as much.", "Only the neutral defect was calculated, though in a crystal with a gap a charged one may cost less.", "An element's sites are numbered in the order in which the structure lists them.", "The remaining notes are on the crystal's structure and ground state.", "Tm is calculated as trivalent, with its 4f electrons held in the core, so their moment and levels are left out. Its PAW file is pslibrary's, regenerated with an added f projector that was set by agreement with VASP.", "Tm's empty 4f level may really lie below the conduction band, and narrow the gap.", "The gap in r²SCAN is usually too narrow, unless a real 4f level lies inside it."], "caution": "Some of these results are doubtful; see the notes after them.", "structure": {"cell": {"a": 10.304, "b": 3.39, "c": 11.943}, "sites": [["Ba", "4c", 0.2466, 0.25, 0.1497], ["Tm", "4c", 0.0725, 0.25, 0.3894], ["Tm", "4c", 0.0781, 0.25, 0.892], ["O", "4c", 0.0695, 0.25, 0.5737], ["O", "4c", 0.2908, 0.25, 0.8453], ["O", "4c", 0.3866, 0.25, 0.5176], ["O", "4c", 0.4808, 0.25, 0.2828]], "relaxed_in": "r²SCAN", "starting_structure": "a calculated one from the Materials Project"}, "values": {"formation_energy_with_its_atom_put_in_its_element_eV": 13.27, "the_same_with_no_atom_moved_eV": 15.33, "element_as": "hcp Tm (space group P6_3/mmc; taken without spin, though weak 5d moments would lower that metal by about 25 meV per atom in r²SCAN with 4f frozen)", "change_of_net_moment_without_4f_moments_muB": 1.0}, "ground_state": {"method": "r²SCAN", "program": "our DFT code", "energy_above_hull_meV_per_atom": 0, "magnetic_order_without_4f_moments": "none"}, "notes_on_the_results": {"notes": ["Of the sites that DFT relaxed, the cheapest is Tm1.", "Relaxing moves the nearest atoms: 6 O by between 0.93 Å inwards and 0.43 Å outwards. That counts only the distance from the site, and the whole move is up to 1.48 Å. The distances that shorten by 0.4 Å or more, to under 3.6 Å, are 1 O–O from 2.83 to 1.36 Å, 1 O–Tm from 4.04 to 3.03 Å, 1 Ba–O from 4.27 to 3.53 Å and 1 O–O from 3.39 to 2.67 Å. One further Ba atom moves by 0.8 Å.", "The crystal's gap in r²SCAN is 3.85 eV, and the vacancy leaves 1.0 empty states in it, about 0.5 eV above the valence band.", "Many real oxides, nitrides and halides trap a hole on one or two anions beside a cation's vacancy, and a functional without exact exchange tends to spread it. So such a vacancy's empty levels may lie much deeper in the gap, and nothing here shows that it is a shallow acceptor.", "A learned potential (PET-OMat) gave DFT its first guesses. It also pushed the atoms around this vacancy to look for other minima, and the lowest that it reached in that way led DFT to the form that counts. Such a search can miss a still lower one. 16 further starting structures for DFT had a new bond between two of the vacancy's anions, or one anion moved into the empty site. Those gave no clearly lower form. Also relaxed: Tm1 from its first guess, 0.38 eV higher (its largest move is Ba's 0.59 Å); Tm1 from a starting structure with bonded anions, 0.48 eV higher (its largest move is O's 2.06 Å and its shortest new contact is O–O at 1.37 Å); Tm1 from a starting structure with bonded anions, 0.58 eV higher (its largest move is O's 0.92 Å and its shortest new contact is O–O at 1.36 Å); Tm2 from its first guess, 0.69 eV higher; Tm2 from a starting structure with bonded anions, 0.71 eV higher; Tm2 from a starting structure with bonded anions, 0.88 eV higher; Tm1 from a starting structure with an anion in the empty site, 0.88 eV higher; Tm2 from a starting structure with an anion in the empty site, 0.93 eV higher; Tm2 from a starting structure with an anion in the empty site, 0.97 eV higher; Tm1 from a starting structure with an anion in the empty site, 1.17 eV higher; Tm2 from a starting structure with bonded anions, 1.20 eV higher; Tm1 from a starting structure with bonded anions, 1.24 eV higher; and 1 more.", "The remaining notes are on the crystal's structure and ground state.", "Learned potentials relaxed some other structures of this formula and put them higher, and DFT didn't calculate them, so one may still be lower."]}, "run_times": {"this_property": ["The learned potential PET-OMat, relaxations of a supercell with a vacancy (83 atoms, 2 defect positions): 53 s on 16 vCPUs (AMD EPYC).", "Our DFT code, r²SCAN relaxation in a fixed cell, 43 runs (4 k-points): from 29 s (83 atoms, 6 steps) to 2.9 min (83 atoms, spin-polarised, 20 steps) on 16 vCPUs (AMD EPYC), summing to 52 min.", "Our DFT code, r²SCAN single point, 47 runs: from 11 s (28 atoms, 81 k-points) to 3.0 min (83 atoms, 3×3×3 k-mesh, spin-polarised) on 16 vCPUs (AMD EPYC), summing to 30 min.", "Our DFT code, r²SCAN single point (28 atoms, 12 k-points): 17 s on 4 vCPUs (AMD EPYC).", "Together these used 22 vCPU-hours.", "Its runs, timed or not, include those on the perfect crystal, but not any shared ones behind its element's energy."]}}